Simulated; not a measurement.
{"formula": "Ca3ZnMnO6", "space_group": "R-3c", "property": "a calculation that gave no result", "of": {"calculation": "magnetocrystalline anisotropy", "settings": {"functional": "r2SCAN", "self-consistent": false}}, "method": {"name": "magnetocrystalline anisotropy, for the crystal as relaxed in r²SCAN+U (U = 1.7 eV on Mn)", "program": "dft"}, "notes": ["The remaining notes are on the crystal's structure and ground state.", "In our tests on oxides, the gap in r²SCAN with a U missed measured ones by 0.5 eV on average, and was about as often too wide as too narrow.", "r²SCAN+U can choose the wrong magnetic order, or give one to a crystal that really has none."], "structure": {"cell": {"a": 9.116, "c": 10.588}, "sites": [["Ca", "18e", 0.3624, 0, 0.25], ["Zn", "6a", 0, 0, 0.25], ["Mn", "6b", 0, 0, 0], ["O", "36f", 0.0248, 0.1787, 0.3924]], "relaxed_in": "r²SCAN+U (U = 1.7 eV on Mn)", "starting_structure": "a calculated one from the Materials Project"}, "ground_state": {"method": "r²SCAN+U", "program": "dft", "energy_above_hull_meV_per_atom": 0, "magnetic_order": "antiferromagnetic"}, "notes_on_the_results": {"notes": ["The anisotropy is not settled, since the spins' response to spin–orbit coupling comes out unstable in second variation. Self-consistent runs, which don't need that response, weren't made. An unstable response may be the method's fault, or the calculated collinear order may be no minimum."]}, "run_times": {"this_calculation": ["r²SCAN single point with force-theorem magnetic anisotropy, stopped by an error, 3 runs (22 atoms, 54 k-points, spin-polarised): 24 to 50 s each on 16 vCPUs, summing to 1.7 min.", "r²SCAN single point (22 atoms, 54 k-points, spin-polarised): 33 s on 4 vCPUs (AMD EPYC).", "pymatgen, Ewald sums of magnetic dipoles: 1 s on 4 vCPUs (AMD EPYC).", "Together these used 29 vCPU-minutes."]}}